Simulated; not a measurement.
{"formula": "InPO4", "space_group": "Cmcm", "property": "infrared spectrum", "method": {"name": "r²SCAN, from the harmonic vibrations at Γ and the Born charges", "program": "dft", "known_error": "In our tests of r²SCAN on 200 measured infrared and Raman lines of 41 crystals, half of the frequencies were within 1.6% and nine in ten within 7%, soft ones worst, but no intensity was compared with a measurement."}, "notes": ["By symmetry, the optical modes are 5Ag + 4B1g + 2B2g + 4B3g, seen in Raman spectra alone; 5B1u + 6B2u + 4B3u, seen in infrared spectra alone; and 3Au, seen in neither.", "The lines are at their harmonic, transverse frequencies. Stability away from Γ wasn't calculated. Only some are described one by one, mostly the strongest. Intensities are areas, averaged over directions and for a mole of the formula as it's written. A relative one has the largest as 100, and is null where symmetry forbids the line. Brackets give the direction of the field that is absorbed. Only the main shares of the kinetic energy are given. A line with no motion named may still stretch bonds.", "The remaining notes are on the crystal's structure and ground state.", "The gap in r²SCAN is typically 20 to 30% too narrow, by our tests."], "values": {"infrared_active_lines": 15, "strongest_line_cm-1": 914, "its_intensity_km_per_mol": 1271, "total_intensity_km_per_mol": 4413, "highest_polar_longitudinal_frequency_cm-1": 1202, "lines": [{"frequency_cm-1": 91, "symmetry": "Au", "relative_intensity": null, "raman_active": false, "kinetic_energy": "In 91%"}, {"frequency_cm-1": 243, "symmetry": "B3u (∥ a)", "relative_intensity": 20, "raman_active": false, "kinetic_energy": "O 69%, In 27%"}, {"frequency_cm-1": 300, "symmetry": "B2u (∥ b)", "relative_intensity": 11, "raman_active": false, "kinetic_energy": "In 49%, O 40%"}, {"frequency_cm-1": 385, "symmetry": "B1u (∥ c)", "relative_intensity": 11, "raman_active": false, "kinetic_energy": "O 80%, In 19%", "motion": "turns PO₄ groups"}, {"frequency_cm-1": 638, "symmetry": "B1u (∥ c)", "relative_intensity": 18, "raman_active": false, "kinetic_energy": "O 71%, P 26%", "motion": "bends PO₄ groups"}, {"frequency_cm-1": 914, "symmetry": "B3u (∥ a)", "relative_intensity": 100, "raman_active": false, "kinetic_energy": "O 58%, P 42%", "motion": "stretches P–O antisymmetrically"}, {"frequency_cm-1": 940, "symmetry": "B2u (∥ b)", "relative_intensity": 26, "raman_active": false, "kinetic_energy": "O 84%, P 15%", "motion": "stretches P–O"}, {"frequency_cm-1": 1067, "symmetry": "B2u (∥ b)", "relative_intensity": 62, "raman_active": false, "kinetic_energy": "O 77%, P 23%", "motion": "stretches P–O"}, {"frequency_cm-1": 1122, "symmetry": "B1u (∥ c)", "relative_intensity": 58, "raman_active": false, "kinetic_energy": "O 61%, P 39%", "motion": "stretches P–O antisymmetrically"}, {"frequency_cm-1": 1167, "symmetry": "B3g", "relative_intensity": null, "raman_active": true, "kinetic_energy": "O 58%, P 42%", "motion": "stretches P–O antisymmetrically"}], "all_absorbing_lines_cm-1": [116, 129, 175, 228, 243, 300, 385, 464, 527, 538, 638, 914, 940, 1067, 1122], "their_relative_intensities": [7, 1, 9, 4, 20, 11, 11, 7, 5, 9, 18, 100, 26, 62, 58]}, "structure": {"cell": {"a": 5.334, "b": 8.029, "c": 6.813}, "sites": [["In", "4a", 0, 0, 0], ["P", "4c", 0, 0.3528, 0.25], ["O", "8f", 0, 0.2537, 0.0609], ["O", "8g", 0.2389, 0.4666, 0.25]], "relaxed_in": "r²SCAN", "starting_structure": "a measured one from the Crystallography Open Database"}, "ground_state": {"method": "r²SCAN", "program": "dft", "energy_above_hull_meV_per_atom": 0, "magnetic_order": "none"}, "notes_on_the_results": {"notes": ["The Born charges, as means over directions and each element's atoms, are 3.48 for In, 3.70 for P and −1.79 for O."]}, "run_times": {"this_property": ["r²SCAN DFPT Γ-point phonons, permittivity and Born charges with their ground state (12 atoms, 60 k-points, 240-point k-mesh for the field's response in a reduced basis): 1.9 min on 16 vCPUs (AMD EPYC)."]}}